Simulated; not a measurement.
{"formula": "K2USbO6", "space_group": "Fm-3m", "property": "refractive index and optical absorption", "method": {"name": "r²SCAN+U by independent particles, moved to HSE06's gap, without excitons, local fields, phonons or spin–orbit coupling", "program": "dft", "known_error": "We have no test on magnets, and in our tests on 54 other crystals with direct gaps over 1.2 eV, it missed the refractive index measured below the gap by 3% on average."}, "notes": ["Spin–orbit coupling, which is left out, splits a partly filled f shell, and may change the gap and this spectrum markedly.", "The onsets share the error of HSE06's gap. We have no test on such magnets, and in our tests on four magnetic dioxides of actinides HSE06 missed the measured gap by 0.3 eV on average.", "The remaining notes are on the crystal's structure and ground state.", "The ground state's moments on uranium are the spins alone, without the orbital moments that spin–orbit coupling brings. The real moments on uranium, and their order, may be quite different, or they may vanish.", "In our tests on UO₂, CeO₂ and CeF₃, the gap in r²SCAN+U was about 1 to 3 eV too narrow (against the measured gaps in Chen and Kaltsoyannis, J. Phys. Chem. C 126, 11426, 2022; Lukens et al., Chemical Science, 2023; and Itoh et al., Journal of Luminescence, 2009).", "With spin–orbit coupling a gap in r²SCAN+U is usually too narrow, so it needn't be nearer the real one than the gap without.", "r²SCAN+U can choose the wrong magnetic order, or give one to a crystal that really has none."], "caution": "Some of these results are doubtful; see the notes after them.", "structure": {"cell": {"a": 8.28}, "sites": [["K", "8c", 0.25, 0.25, 0.25], ["U", "4a", 0, 0, 0], ["Sb", "4b", 0.5, 0.5, 0.5], ["O", "24e", 0.2592, 0, 0]], "relaxed_in": "r²SCAN+U (U = 1 eV on uranium)", "starting_structure": "a calculated one from the Alexandria database"}, "values": {"refractive_index_at_long_wavelengths": 1.93, "electronic_permittivity": 3.73, "refractive_index_at_589_nm": 1.97, "abbe_number": 34, "onset_of_direct_absorption_at_1_per_μm_eV": 4.92, "onset_above_band_gap_eV": 1.35, "onset_of_direct_absorption_at_10_per_μm_eV": 5.2, "direct_absorption_at_589_nm_per_μm": 0, "efficiency_of_an_ideal_solar_cell_0.5_μm_thick_by_direct_absorption_percent": 0.0}, "ground_state": {"method": "r²SCAN+U", "program": "dft", "energy_above_hull_meV_per_atom": 0, "magnetic_order": "antiferromagnetic"}, "notes_on_the_results": {"notes": ["Every transition is moved up by 1.35 eV, which makes the least direct gap 3.58 eV, as in HSE06. That is also its band gap, to within 0.02 eV.", "The transition across r²SCAN+U's least direct gap is forbidden or nearly so: its Kane energy 2|p|²/m is under 0.01 eV. No transition at that point up to 3.0 eV higher has a mean Kane energy of 1 eV.", "Direct absorption that is under 1 per μm, but can still matter in a thick piece, begins at the least direct gap of 3.58 eV.", "The polarisations' onsets lie close together: their spread, from where one reaches 1 per μm to where all do, is 0.02 eV.", "Up to 11 eV, the mean ε₂, smoothed by 0.1 eV, has peaks of 2.8 at 5.4 eV, 4.1 at 7.0 eV and 3.9 at 10.2 eV.", "In a magnet one shift for all transitions is crude, and those within an ion's own shell, which colour many such crystals, are missing. Its magnetic order, with its orbitals, has less symmetry than the given structure, and so adds to any difference between polarisations. Domains, or warmth, would average that part out. With uranium, spin–orbit coupling could lower the edge by anything from almost nothing to about 1.2 eV, and no value from this spectrum is corrected for that. If p, d or f levels of uranium and Sb form a band edge, spin–orbit coupling mixes them, which can brighten a weak or forbidden transition, though not one that parity forbids. r²SCAN+U misplaces the f levels of uranium, so the transitions from or to them are unreliable.", "The order of its spins splits polarisations that the given structure makes alike, so the spread of the onsets is unsure, and the birefringence may owe something to that order."]}, "run_times": {"this_property": ["HSE06 single point, 2 runs (20 atoms, 32 k-points, spin-polarised): 95 s to 1.7 min each on 16 vCPUs (Intel Xeon).", "PBEsol+U single point, 2 runs (20 atoms, 8 k-points, spin-polarised): 13 to 15 s each on 4 vCPUs (Intel Xeon).", "PBEsol+U search for the lowest filling of the orbitals (20 atoms, 8 k-points, spin-polarised, light settings): 12 s on 4 vCPUs (Intel Xeon).", "r²SCAN+U single point with independent-particle optics, 2 runs (20 atoms, 216 k-points, spin-polarised): 40 s (1 k-point for the optics, 53 empty bands) and 11 min (85 empty bands, k·p interpolation between the k-points) on 16 vCPUs (Intel Xeon).", "Together these used 4.1 vCPU-hours."]}}